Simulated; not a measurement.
{"formula": "Li4CeP2", "space_group": "R-3m", "property": "magnetic ground state among collinear orders", "method": {"name": "r²SCAN", "program": "dft", "known_error": "On compounds of Ce, Yb and the actinides in our tests, it told rightly whether a magnet has a net moment or is an antiferromagnet in 29 of 41, and gave moments to 30 of 43 that have no magnetic order. Its competing phases and elements may have used any of our builds. Put on one zero, their energies agreed within 0.13 meV per atom in nine of ten, but about one magnetic run in fifty ended in another state."}, "notes": ["The moments are spins alone, and a site's is that within a sphere whose radius is about 0.4 of its atom's shortest bond.", "The polarisation is averaged over about 0.1 eV.", "r²SCAN leaves the 4f electron of trivalent Ce at the Fermi level, which can make an insulator a metal. A partly filled 4f shell has several states in r²SCAN, and a calculation can end in one that is up to 0.1 eV per atom above the lowest.", "r²SCAN can give a metal moments that are too large, or that the real one lacks, and can choose the wrong order.", "The moment on Ce is the spin alone, without the orbital moment, which opposes the spin and is usually larger."], "caution": "Some of these results are doubtful; see the notes after them.", "values": {"magnetic_order": "ferromagnetic", "kind_of_order_is_decided_in_this_method": true, "net_moment_μB_per_formula_unit": 1.45, "magnetisation_T": 0.14, "site_moments_μB": {"Ce": 1.11}, "spin_polarisation_at_fermi_level_percent": 4, "list_of_orders": [{"order": "parallel spins", "energy_meV_per_magnetic_atom": 0}, {"order": "spins opposed in 2/3 of the Ce–Ce pairs at 4.18 Å, 2/3 at 7.24 Å and 1/3 at 8.12 Å", "energy_meV_per_magnetic_atom": 3.0}, {"order": "spins opposed in 2/3 of the Ce–Ce pairs at 4.18 Å, 2/3 at 7.24 Å and 2/3 at 8.12 Å", "energy_meV_per_magnetic_atom": 4.3}, {"order": "spins opposed in none of the Ce–Ce pairs at 4.18 Å, none at 7.24 Å and all at 8.12 Å", "energy_meV_per_magnetic_atom": 8.6}]}, "structure": {"cell": {"a": 4.178, "c": 23.256}, "sites": [["Li", "6c", 0, 0, 0.1395], ["Li", "6c", 0, 0, 0.4295], ["Ce", "3a", 0, 0, 0], ["P", "6c", 0, 0, 0.2499]], "relaxed_in": "r²SCAN", "starting_structure": "a calculated one from the Open Quantum Materials Database"}, "ground_state": {"method": "r²SCAN", "program": "dft", "energy_above_hull_meV_per_atom": 18}, "notes_on_the_results": {"notes": ["By their coarse meshes of k-points, the list's energies can be several meV off.", "This is the lowest state found from six collinear starts. The list's distances and energies, per Ce, are from rougher runs with fewer k-points, on the structure relaxed from parallel spins. With the two compared states relaxed and with the full k-points, the best other state lies 4.9 meV per Ce higher. The list leaves out further states, from +11.8 up."]}}